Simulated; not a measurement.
{"formula": "In2CrCl4", "space_group": "I4/mmm", "property": "orbital make-up of the electronic states", "method": {"name": "r²SCAN+U+rVV10 (U = 1 eV on Cr), with Löwdin's projections of the states", "program": "our DFT code", "known_error": "In our tests on eleven compounds of Cr to Ni, VASP's U, which acts on other orbitals than our DFT code's, gave the d states 1 to 9 points more of the valence edge, in one made the lowest empty state another band's, and moved the d states' centre up by up to 0.4 eV and the anion's p down by up to 0.6 in the five where those were compared, while another choice of orbitals often changes a share by 10 to 60% of itself."}, "notes": ["Our DFT code projects the states on free atoms' orbitals, made orthogonal by Löwdin's method, and our own script averages over energy, so counts and shares are approximate.", "A shell's centre is the mean energy of the middle 80% of its filled states, over all its element's atoms, and its marks are the means around their 10% and 90% points. Its count includes its share of the bonds, so a formally empty shell has one too.", "Energies are from the Fermi level, and states are counted down to −17 eV. A shell may have gaps between its marks, so its centre is a mean and needn't be a level. Weight in a distant band can pull a mark far out, and the centre too.", "The U lowers the filled states of the shell that it acts on and raises the empty ones, so these figures depend on its size.", "Densities of states are of both spins, and are converged to about 5%, except beside narrow peaks and in dips. Those at the Fermi level are averaged over about 0.1 eV, so beside a steep edge they take in its tail.", "The rest of the states lies in shells that aren't named, such as most elements' outer s, or in no orbital, as between the atoms. Most metals' empty p shells aren't projected on, so their neighbours' counts and shares take in part of that weight.", "These states are calculated without spin–orbit coupling, which would split In 5p.", "The remaining notes are on the crystal's structure and ground state.", "r²SCAN+U+rVV10 can choose the wrong magnetic order, or give one to a crystal that really has none."], "caution": "The crystal's structure or ground state is in some doubt; see the notes after the results.", "structure": {"cell": {"a": 4.963, "c": 15.374}, "sites": [["In", "4e", 0, 0, 0.3599], ["Cr", "2a", 0, 0, 0], ["Cl", "4c", 0, 0.5, 0], ["Cl", "4e", 0, 0, 0.1574]], "relaxed_in": "r²SCAN+U+rVV10 (U = 1 eV on Cr)", "starting_structure": "a calculated one from the Alexandria database"}, "values": {"filled_shells": {"In 5s": {"electrons_per_atom": 1.9, "centre_eV": -4.04, "lower_mark_eV": -6.6, "upper_mark_eV": -2.4}, "In 5p": {"electrons_per_atom": 0.6, "centre_eV": null, "lower_mark_eV": null, "upper_mark_eV": -3.2}, "Cr 3d": {"electrons_per_atom": 4.6, "centre_eV": -2.93, "lower_mark_eV": -6.0, "upper_mark_eV": -1.1}, "Cl 3p": {"electrons_per_atom": 5.5, "centre_eV": -4.84, "lower_mark_eV": -6.5, "upper_mark_eV": -3.2}}, "states_at_the_fermi_level_per_eV_per_atom": 0.1, "mean_states_per_eV_per_atom_in_ranges_from_the_fermi_level": {"−1.5 to 0 eV": 0.086, "−0.3 to 0 eV": 0.095, "0 to 0.3 eV": 0.12, "0 to 1.5 eV": 0.12}, "shares_at_the_fermi_level_percent": {"Cr 3d": 68, "Cl 3p": 21, "In 5p": 2, "In 5s": 1, "the rest": 8}, "states_at_the_fermi_level_per_eV_per_atom_of_its_element": {"In 5s": 0.003, "In 5p": 0.009, "Cr 3d": 0.48, "Cl 3p": 0.038}}, "ground_state": {"method": "r²SCAN+U+rVV10", "program": "our DFT code", "energy_above_hull_meV_per_atom": 42, "magnetic_order": "ferromagnetic", "kind_of_order_is_decided_in_this_method": false}, "notes_on_the_results": {"notes": ["Part of In 5p lies far down, among the s bands, which pull its lower mark down to −12.8 eV, and can pull its centre too, which comes out at −5.45 eV, so neither is given as a value.", "Within 1.5 eV of the Fermi level the density of states, per eV and atom and averaged over about 0.1 eV, is highest (0.33) at +0.60 eV. It stays above half of that from +0.38 to +0.72 eV. Unaveraged, it is under 0.002, as in a gap or a very light band, from about +0.81 to +1.21 eV.", "The remaining notes are on the crystal's structure and ground state.", "The magnetic order is undecided, since the lowest states are too close to rank with confidence.", "The Cr ions lie on a symmetry axis and, by a rough count from the net moment, may have their d level partly filled, and no run started from a Jahn–Teller distortion that alternates from ion to ion. So r²SCAN+U+rVV10 could have missed a gap that needs such a distortion, or an order of the orbitals or charges.", "The electrons with a U may settle in several states, and this is the lowest that a search found in this cell.", "The crystal comes out as a metal with its U, which suits insulators: a U favours moments, and an order of charges or orbitals that would open a gap can be missed."]}, "run_times": {"this_property": ["Our DFT code, r²SCAN+U+rVV10 single point with density of states (7 atoms, 8×8×8 k-mesh, 14×14×14 k-mesh for the density of states, spin-polarised): 56 s on 16 vCPUs (Intel Xeon)."]}}